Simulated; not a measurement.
{"formula": "GdNpCl6", "space_group": "C2", "property": "refractive index and optical absorption", "method": {"name": "r²SCAN+rVV10 by independent particles, moved to HSE06's gap, without excitons, local fields, phonons or spin–orbit coupling", "program": "dft", "known_error": "We have no test on magnets, and in our tests on 54 other crystals with direct gaps over 1.2 eV, it missed the refractive index measured below the gap by 3% on average."}, "notes": ["Spin–orbit coupling, which is left out, splits a partly filled f shell, and may change the gap and this spectrum markedly.", "The onsets share the error of HSE06's gap. We have no test on such magnets, and in our tests on four magnetic dioxides of actinides HSE06 missed the measured gap by 0.3 eV on average.", "The remaining notes are on the crystal's structure and ground state.", "A partly filled 5f shell has several states in r²SCAN, and a calculation can end in one that is up to 0.1 eV per atom above the lowest, with another gap and another ranking of the magnetic orders.", "The ground state's moments on neptunium are the spins alone, without the orbital moments that spin–orbit coupling brings. The real moments on neptunium, and their order, may be quite different, or they may vanish.", "r²SCAN puts the filled 5f levels of neptunium too high and the empty ones too low, so the real gap may be much wider than r²SCAN's, as it was by 1.5 to 2 eV in our tests of three dioxides.", "With spin–orbit coupling a gap in r²SCAN+rVV10 is usually too narrow, so it needn't be nearer the real one than the gap without.", "r²SCAN+rVV10 can choose the wrong magnetic order, or give one to a crystal that really has none."], "caution": "Some of these results are doubtful; see the notes after them.", "values": {"refractive_index_at_long_wavelengths": 1.72, "electronic_permittivity": 2.96, "refractive_index_at_589_nm": 1.75, "refractive_index_at_589_nm_by_polarisation": {"nearly perpendicular to the ab plane": 1.71, "at 31° from a": 1.75, "at 31° from b": 1.79}, "birefringence_at_long_wavelengths": 0.071, "birefringence_at_589_nm": 0.084, "abbe_number": 35, "onset_of_direct_absorption_at_1_per_μm_eV": 3.66, "onset_above_band_gap_eV": 0.01, "onset_of_direct_absorption_at_10_per_μm_eV": 3.88, "direct_absorption_at_589_nm_per_μm": 0, "efficiency_of_an_ideal_solar_cell_0.5_μm_thick_by_direct_absorption_percent": 0.6}, "structure": {"cell": {"a": 7.082, "b": 12.313, "c": 6.266, "beta": 112.21}, "sites": [["Gd", "2a", 0, 0, 0], ["Np", "2a", 0, 0.6693, 0], ["Cl", "4c", 0.2205, 0.8387, 0.2609], ["Cl", "4c", 0.2369, 0.0095, 0.7542], ["Cl", "4c", 0.2449, 0.6543, 0.7488]], "relaxed_in": "r²SCAN+rVV10", "starting_structure": "a calculated one from the Open Quantum Materials Database"}, "ground_state": {"method": "r²SCAN+rVV10", "program": "dft", "energy_above_hull_meV_per_atom": 106, "magnetic_order": "antiferromagnetic"}, "notes_on_the_results": {"notes": ["Every transition is moved up by 1.98 eV, which makes the least direct gap 3.65 eV, as in HSE06. That is also its band gap.", "The transition across r²SCAN+rVV10's least direct gap is forbidden or nearly so: its Kane energy 2|p|²/m is under 0.01 eV. No transition at that point up to 3.0 eV higher has a mean Kane energy of 1 eV.", "Some polarisation reaches 1 per μm at 3.65 eV, but from 4.28 to 4.59 eV none does, and only at 4.75 eV do they all. The first polarisation lies at 32° from b and the last at 32° from c, 89° apart. In between, the strongest absorption falls back to 0.18 per μm, at 4.36 eV.", "Up to 11 eV, the mean ε₂, smoothed by 0.1 eV, has peaks of 0.43 at 3.9 eV, 0.90 at 5.4 eV and 3.1 at 8.1 eV.", "The shift exceeds the gap that it corrects, so the strength of the absorption near the edge is uncertain. Where that absorption is strong, the index is uncertain too, even at long wavelengths. In a magnet one shift for all transitions is crude, and those within an ion's own shell, which colour many such crystals, are missing. Its magnetic order, with its orbitals, has less symmetry than the given structure, and so adds to any difference between polarisations. Domains, or warmth, would average that part out. Local fields would lower the index and the absorption most for light polarised perpendicular to its layers. In our tests on four layered semiconductors, that index less the one within the layers was 0.2 to 0.6 too high, so a large birefringence may be half the real one, and a small one many times too small or of the wrong sign. With Np, spin–orbit coupling could lower the edge by anything from almost nothing to about 1.2 eV, and no value from this spectrum is corrected for that. If p, d or f levels of Np form a band edge, spin–orbit coupling mixes them, which can brighten a weak or forbidden transition, though not one that parity forbids, and can shrink the spread between polarisations. r²SCAN+rVV10 misplaces the f levels of Gd and Np, so the transitions from or to them are unreliable.", "A weaker band lies below the main absorption, and the onset at 1 per μm may be either's.", "The remaining notes are on the crystal's structure and ground state.", "In its magnetic order, a distortion strains the crystal by up to 2.1% and shifts atoms by up to 0.06 Å, which is averaged out in the structure that is given."]}, "run_times": {"this_property": ["HSE06 single point with band energies, 2 runs (16 atoms, 18 k-points, bands at 6 k-points, spin-polarised): 7.1 to 7.8 min each on 32 vCPUs.", "PBEsol+U single point, 2 runs (16 atoms, 8 k-points, spin-polarised): 66 s to 9.5 min each on 4 vCPUs (Intel Xeon).", "PBEsol+U search for the lowest filling of the orbitals (16 atoms, 8 k-points, spin-polarised, light settings): 4.5 min on 4 vCPUs (Intel Xeon).", "r²SCAN+rVV10 single point with independent-particle optics, with its SCF unconverged, 2 runs (16 atoms, 96 k-points, 136 empty bands, spin-polarised): 16 to 17 min each on 16 vCPUs.", "r²SCAN+rVV10 single point with independent-particle optics (16 atoms, 96 k-points, 136 empty bands, k·p interpolation between the k-points, spin-polarised): 37 min on 32 vCPUs (Intel Xeon).", "r²SCAN+rVV10 single point with independent-particle optics (16 atoms, 96 k-points, 1 k-point for the optics, 79 empty bands, spin-polarised): 9.0 min on 16 vCPUs (Intel Xeon).", "Together these used 40 vCPU-hours."]}}